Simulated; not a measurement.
{"formula": "CaRu2SiP", "space_group": "I4mm", "property": "Bader charges", "method": {"name": "r²SCAN, with Bader's analysis of the density", "program": "our DFT code", "known_error": "In our tests on over 100 crystals, our DFT code's and VASP's mean charges of an element differed by 0.01 e in the median, and by about 0.3 e at most, in perchlorates, where our DFT code's match a calculation with all the electrons."}, "notes": ["A Bader charge is not an oxidation state: in a salt it's usually smaller, and in an alloy it also counts how the atoms share the space.", "Our own script averages the atoms' charges, and gives any maximum of the density on a bond between two like atoms of a non-metal or metalloid to those atoms.", "Electrons between the atoms, as in an electride, count as an atom's unless the density has a maximum there."], "values": {"mean_charges_e": {"Ca": 1.41, "Ru": -0.63, "Si": 0.48, "P": -0.63}, "mean_basin_volumes_Å3": {"Ca": 12.7, "Ru": 18.6, "Si": 14.1, "P": 17.6}}, "structure": {"cell": {"a": 4.112, "c": 9.658}, "sites": [["Ca", "2a", 0, 0, 0], ["Ru", "4b", 0, 0.5, 0.2466], ["Si", "2a", 0, 0, 0.3674], ["P", "2a", 0, 0, 0.6344]], "relaxed_in": "r²SCAN", "starting_structure": "a calculated one from the Open Quantum Materials Database"}, "ground_state": {"method": "r²SCAN", "program": "our DFT code", "energy_above_hull_meV_per_atom": 0, "magnetic_order": "none"}, "run_times": {"this_property": ["Our DFT code, r²SCAN single point with Bader charges (5 atoms, 1,125 k-points): 17 s on 4 vCPUs (AMD EPYC)."]}}